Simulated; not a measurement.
{"formula": "MnInCr4Se8", "space_group": "F-43m", "property": "lattice thermal conductivity", "of": {"temperature_K": 600}, "method": {"name": "the phonons' Boltzmann equation with three-phonon, four-phonon and isotope scattering but none by electrons or spins, and wave-like tunnelling between branches, on forces from r²SCAN", "program": "The DFT code, phono3py 4.13 and FourPhonon 1.3, with our own scripts for the force constants", "known_error": "In our test on six metals, against the lattice's part in published calculations that have the electrons' scattering, three came within 15% and three were about 2 to 4 times too high, and four carbides and nitrides that we checked for their high values were 4 to 9 times too high."}, "notes": ["The crystal is taken as perfectly ordered, and any mixing of its elements on one kind of site, as in a solid solution, would usually lower the conductivity, and greatly if their masses differ widely.", "The conductivity is a mean over directions, for the perfect lattice as it is at 0 K, whether or not that survives to this temperature.", "The force constants were fitted to the forces in 56 randomly displaced supercells, without the long-range forces of Born charges, which need a gap.", "The forces are those of the ferromagnetic state that was calculated, at 0 K. Heat that the spins carry is left out, and so is their scattering of phonons. That scattering would lower the lattice's part, above all where the spins are disordered.", "In r²SCAN the crystal has no gap, or one of under 0.1 eV. Heat that electrons carry, which is most of a good metal's, is left out, and so is their scattering of phonons. In our test, InAs, InSb and black phosphorus, whose calculated gaps are under 0.1 eV, came within 13% of their measured conductivities. Cu, TiC and θ-TaN came within 15% of the lattice's part in published calculations that have that scattering, but W was 4 times as high. Al was about 2 to 3.5 times as high as published even without it. TiN, HfN, TaC and NbC, which were checked for their high values, were 4 to 9 times as high as published lattice parts.", "The strongest bonds set the cubic forces' share, which says little of a loosely held atom.", "The carriers' medians are weighted by the heat that each mode carries, and that of the free path needn't be the product of the other two. These medians follow whichever modes still carry the heat, so more scattering can raise them.", "Branches are counted from the lowest at each wavevector.", "The phonons' mesh has 729 wavevectors, and a listed mode's share of the heat is that of all its equivalent wavevectors together. The modes nearest Γ also stand for the longer waves that the mesh misses, so their shares, and those of the lowest frequencies, depend on the mesh.", "Tunnelling between branches is in the conductivity, and is left out of the shares of the heat and of the medians.", "An element's sites are numbered in the order in which the structure lists them.", "The heat capacity and the diffusivity too are the vibrations' alone.", "The supercells' electrons are smeared by 0.2 eV, which weakens any anomaly that comes from the Fermi surface.", "Wavevectors q are in the reciprocal axes of the conventional cell.", "The remaining notes are on the crystal's structure and ground state.", "Without a U, r²SCAN can turn an insulating sulfide or selenide with moments into a metal, as r²SCAN did GaV₄S₈ in our tests, though most such metals had no gap in HSE06 either.", "r²SCAN can give a metal moments that are too large, or that the real one lacks, and can choose the wrong order."], "caution": "Some of these results are doubtful; see the notes after them.", "structure": {"cell": {"a": 10.8}, "sites": [["Mn", "4a", 0, 0, 0], ["In", "4c", 0.25, 0.25, 0.25], ["Cr", "16e", 0.6272, 0.6272, 0.6272], ["Se", "16e", 0.3896, 0.3896, 0.3896], ["Se", "16e", 0.8647, 0.8647, 0.8647]], "relaxed_in": "r²SCAN", "starting_structure": "a calculated one, made by putting other elements into a structure from the Materials Project or the Crystallography Open Database and relaxing it with the learned potential PET-OMat"}, "values": {"conductivity_W_per_m_K": 3.2, "isotopically_pure_conductivity_W_per_m_K": 3.2, "conductivity_in_100_nm_grains_W_per_m_K": 2.2, "frequency_below_which_heat_is_carried_in_100_nm_grains_cm-1": {"50%": 49, "90%": 116}, "percent_of_heat_by_the_lowest_three_branches_in_100_nm_grains": 70, "lattice_thermal_diffusivity_mm2_per_s": 1.8, "isochoric_heat_capacity_MJ_per_m3_K": 1.81, "heat_carriers": {"median_free_path_nm": 37, "median_speed_km_per_s": 2.2, "median_lifetime_ps": 15, "percent_of_heat_capacity_that_carries_half_the_heat": 0.85}, "frequency_below_which_heat_is_carried_cm-1": {"50%": 43, "90%": 104}, "percent_of_heat_by_frequency_cm-1": {"0 to 20": 13, "20 to 40": 32, "40 to 60": 29, "60 to 80": 8, "80 to 100": 6, "100 to 120": 6, "120 to 140": 3, "over 140": 3}, "percent_of_heat_by_branch": {"1": 21, "2": 32, "3": 26, "4": 1, "5": 3, "6": 2, "7 to 42": 15}, "modes_that_carry_the_most_heat": [{"branch": 3, "at": "q = (1/9, 1/9, 1/9)", "equivalent_wavevectors": 8, "frequency_cm-1": 28, "speed_km_per_s": 4.6, "lifetime_ps": 48, "percent_of_heat": 8.8}, {"branch": 3, "at": "q = (1/3, 1/9, 1/9)", "equivalent_wavevectors": 24, "frequency_cm-1": 48, "speed_km_per_s": 4.1, "lifetime_ps": 15, "percent_of_heat": 4.5}, {"branch": 3, "at": "q = (2/9, 2/9, 0)", "equivalent_wavevectors": 12, "frequency_cm-1": 43, "speed_km_per_s": 4.1, "lifetime_ps": 21, "percent_of_heat": 3.7}, {"branch": 1, "at": "q = (2/9, 0, 0)", "equivalent_wavevectors": 6, "frequency_cm-1": 17, "speed_km_per_s": 2.5, "lifetime_ps": 87, "percent_of_heat": 3.3}, {"branch": 2, "at": "q = (2/9, 0, 0)", "equivalent_wavevectors": 6, "frequency_cm-1": 17, "speed_km_per_s": 2.5, "lifetime_ps": 87, "percent_of_heat": 3.3}, {"branch": 2, "at": "q = (1/3, 1/9, 1/9)", "equivalent_wavevectors": 24, "frequency_cm-1": 27, "speed_km_per_s": 2.3, "lifetime_ps": 32, "percent_of_heat": 3.1}, {"branch": 3, "at": "q = (2/9, 0, 0)", "equivalent_wavevectors": 6, "frequency_cm-1": 28, "speed_km_per_s": 4.0, "lifetime_ps": 28, "percent_of_heat": 2.7}, {"branch": 2, "at": "q = (2/9, 2/9, 0)", "equivalent_wavevectors": 12, "frequency_cm-1": 25, "speed_km_per_s": 2.5, "lifetime_ps": 42, "percent_of_heat": 2.7}], "heat_capacity_weighted_anharmonic_linewidth_percent_of_frequency": 1.9, "cubic_forces_at_classical_thermal_displacements_percent_of_harmonic": 27, "four_phonon_percent_of_heat_carrying_phonons_scattering": 9, "tunnelling_percent_of_conductivity": 7}, "ground_state": {"method": "r²SCAN", "program": "dft", "energy_above_hull_meV_per_atom": 13, "magnetic_order": "ferromagnetic"}, "notes_on_the_results": {"notes": ["Its phonons live so long that scattering by electrons, which is left out, may well dominate. So the conductivity may be several times too high, and fall too fast with temperature.", "The conductivity would be 10% higher without four-phonon scattering, and 1% lower in the relaxation-time approximation.", "Our own correction for the longest sound waves, which phono3py's mesh samples poorly, gives 11% of the conductivity.", "The grains' walls are taken to scatter every phonon. The conductivity in grains includes 0.22 W/(m K) of tunnelling, which was calculated again with the walls' scattering added to the modes' widths.", "Tunnelling isn't calculated again for the mean values without four-phonon scattering and with one isotope of each element, but is held at 0.23 W/(m K).", "By the fitted force constants, the lowest optical mode at Γ is 78 cm⁻¹, with 45% of its kinetic energy on In, 43% on Se (25% on Se1 and 19% on Se2) and 11% on Cr; and the lowest mode of the waves that double the cell, at L, is 44 cm⁻¹, moving the atoms mostly across the wavevector, with 66% of its kinetic energy on Se (33% on Se1 and 33% on Se2) and 22% on Cr. A mode can be low because its atoms are heavy, so these shares needn't show which atom is held most loosely.", "A separate calculation of its harmonic spectrum, by frozen waves, found no imaginary mode at its own wavevectors.", "The remaining notes are on the crystal's structure and ground state.", "The ground state's Fermi level lies about 0.7 eV above a gap of about 0.4 eV, with 1 electron between them for every 14 atoms."]}, "run_times": {"this_property": ["Drawing of randomly displaced supercells: 2 s on 4 vCPUs (AMD EPYC).", "r²SCAN single point, 60 runs (spin-polarised): from 65 s (42 atoms, 24 k-points) to 3.2 min (70 atoms, 30 k-points) on 16 vCPUs, summing to 1.7 h.", "phono3py and FourPhonon, phonon Boltzmann transport with three-phonon scattering and randomly sampled four-phonon processes, after a fit of force constants to given forces (14 atoms, 729 three-phonon q-points): 85 s on 16 vCPUs (AMD EPYC).", "Together these used 28 vCPU-hours."]}}